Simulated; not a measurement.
{"formula": "Ca2Mn2Si4O11(OH)4·2H2O", "space_group": "C2", "property": "electronic permittivity and Born charges", "method": {"name": "HSE06 perturbation theory, with the ions held, on the structure from r²SCAN+U (U = 1.7 eV on Mn), in its magnetic order", "program": "dft", "known_error": "In our tests of HSE06 on 15 magnetic insulators, beside four in which it gave no value or didn't finish, the electronic permittivity was typically 6% from the measured one, and no crystal's mean error was much over 10%, except in two compounds of Eu, whose values were 20 and 51% too high, but no tested crystal was molecular or hydrogen-bonded."}, "notes": ["The indices and the reflectance, at normal incidence, hold well below the gap and above the vibrations, and the polarisability is by Clausius and Mossotti's relation. A single permittivity is a mean over directions, and the single index and the reflectance follow from the mean electronic permittivity. The principal indices are listed lowest first, and the birefringence is their spread.", "Tensors have x along a and y in the plane of a and b, and a Born tensor is that of the atom at its site's listed position, with a row for each direction of the field. An element's sites are numbered in the structure's order.", "The structure's stability wasn't tested in HSE06.", "The remaining notes are on the crystal's structure and ground state.", "In our tests on oxides, the gap in r²SCAN with a U missed measured ones by 0.5 eV on average, and was about as often too wide as too narrow.", "r²SCAN+U can choose the wrong magnetic order, or give one to a crystal that really has none."], "caution": "The crystal's structure or ground state is in some doubt; see the notes after the results.", "values": {"electronic_permittivity": 2.79, "refractive_index": 1.67, "principal_refractive_indices": [1.626, 1.687, 1.695], "birefringence": 0.068, "reflectance_below_the_gap": 0.063, "electronic_polarisability_Å3_per_formula_unit": 30.1, "electronic_permittivity_tensor": [[2.7, 0, -0.09], [0, 2.87, 0], [-0.09, 0, 2.79]], "born_charges_e": [{"site": "Ca", "mean": 2.44, "tensor": [[2.3, 0.01, -0.13], [0, 2.51, -0.07], [0, -0.07, 2.5]]}, {"site": "Mn", "mean": 2.98, "tensor": [[2.63, 0.37, -0.31], [-0.17, 3.78, -0.78], [-0.36, -0.15, 2.53]]}, {"site": "H1", "mean": 0.49, "tensor": [[0.5, 0, 0.26], [0, 0.21, 0.02], [0.1, 0.02, 0.76]]}, {"site": "H2", "mean": 0.46, "tensor": [[0.46, 0.11, -0.02], [0.12, 0.53, -0.03], [-0.03, 0, 0.4]]}, {"site": "H3", "mean": 0.69, "tensor": [[0.95, 0.41, -0.36], [0.32, 0.57, -0.21], [-0.38, -0.28, 0.54]]}, {"site": "H4", "mean": 0.79, "tensor": [[0.46, -0.13, 0.41], [-0.16, 0.38, -0.44], [0.39, -0.32, 1.55]]}, {"site": "Si1", "mean": 3.29, "tensor": [[3.64, 0.03, 0.21], [-0.02, 3.15, 0.07], [-0.29, 0.04, 3.08]]}, {"site": "Si2", "mean": 3.27, "tensor": [[3.12, 0.02, -0.38], [0.07, 2.87, -0.11], [-0.06, -0.05, 3.81]]}, {"site": "O1", "mean": -1.92, "tensor": [[-1.97, 0, 1.11], [0, -1.03, 0], [1.21, 0, -2.76]]}, {"site": "O2", "mean": -1.89, "tensor": [[-1.7, 0.02, -0.17], [0.01, -1.2, 0.06], [-0.3, 0.1, -2.79]]}, {"site": "O3", "mean": -1.15, "tensor": [[-1.38, -0.33, 0.13], [-0.24, -1.0, 0.14], [0.18, 0.18, -1.07]]}, {"site": "O4", "mean": -1.9, "tensor": [[-2.41, 0.02, -0.56], [0.03, -1.72, 0.02], [-0.34, 0, -1.57]]}, {"site": "O5", "mean": -1.82, "tensor": [[-1.78, -0.61, 0.49], [-0.64, -1.91, 0.15], [0.51, 0.1, -1.76]]}, {"site": "O6", "mean": -1.39, "tensor": [[-1.06, -0.01, -0.46], [-0.01, -2.24, -0.03], [-0.31, 0, -0.87]]}, {"site": "O7", "mean": -1.82, "tensor": [[-1.77, 0.61, 0.46], [0.66, -1.95, -0.14], [0.49, -0.1, -1.74]]}, {"site": "O8", "mean": -1.6, "tensor": [[-1.22, 0.41, -0.17], [0.36, -1.69, 0.2], [-0.21, 0.18, -1.9]]}, {"site": "O9", "mean": -1.87, "tensor": [[-1.76, -0.29, 0.04], [-0.24, -1.78, -0.01], [0.01, 0.07, -2.07]]}]}, "measured": ["Measured on Ca2Mn2(Si4O11(OH)2)(OH)2(H2O)2 (ruizite): refractive index 1.734 (at 589 nm, greatest principal value).", "Measured on Ca2Mn2(Si4O11(OH)2)(OH)2(H2O)2 (ruizite): refractive index 1.715 (at 589 nm, middle principal value)."], "structure": {"cell": {"a": 9.089, "b": 6.194, "c": 11.987, "beta": 90.89}, "sites": [["Ca", "4c", 0.2006, 0, 0.7538], ["Mn", "4c", 0.2489, 0.7571, 0.4984], ["H", "4c", 0.1148, 0.01, 0.3747], ["H", "4c", 0.0869, 0.8563, 0.1875], ["H", "4c", 0.1283, 0.095, 0.1743], ["H", "4c", 0.2199, 0.253, 0.9817], ["Si", "4c", 0.0348, 0.5069, 0.6522], ["Si", "4c", 0.1054, 0.5244, 0.8951], ["O", "2a", 0, 0.5618, 0], ["O", "4c", 0.0088, 0.5161, 0.2124], ["O", "4c", 0.0601, -0.0026, 0.2148], ["O", "4c", 0.1273, 0.5027, 0.4046], ["O", "4c", 0.1282, 0.7249, 0.629], ["O", "4c", 0.1393, 0.009, 0.4541], ["O", "4c", 0.1324, 0.2906, 0.6347], ["O", "4c", 0.1853, 0.2844, 0.9035], ["O", "4c", 0.2237, 0.7144, 0.8852]], "relaxed_in": "r²SCAN+U (U = 1.7 eV on Mn)", "starting_structure": "a calculated one from the Materials Project"}, "ground_state": {"method": "r²SCAN+U", "program": "dft", "energy_above_hull_meV_per_atom": 15, "magnetic_order": "ferromagnetic", "kind_of_order_is_decided_in_this_method": false}, "notes_on_the_results": {"notes": ["The remaining notes are on the crystal's structure and ground state.", "The magnetic order is undecided, since the lowest states are too close to rank with confidence.", "The gap depends on the order: in r²SCAN+U and on the same k-points, another state, with opposed spins and no net moment, has a gap that is 0.15 eV wider."]}, "run_times": {"this_property": ["HSE06 single point (33 atoms, 16 k-points, spin-polarised): 3.3 min on 16 vCPUs (AMD EPYC).", "HSE06 DFPT permittivity and Born charges with their ground state (33 atoms, 16 k-points, further k-points of its own for the field's response, spin-polarised): 5.0 min on 32 vCPUs (AMD EPYC).", "Together these used 3.5 vCPU-hours."]}}